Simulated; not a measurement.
{"step": "Al(CH3)Br* → Al(CH3)* + Br*", "face": "D0₂₃-ZrAl₃(110)", "about": "Part of a network of reactions for the thermal atomic layer deposition of ZrAl3 on itself. The slab was cut from the crystal at rev-vdW-DF2's lattice (a = 4.007, c = 17.296 Å), and is 8.6 Å thick, with its lowest 57% of atoms held and Al outermost. In rev-vdW-DF2 it had the lowest surface energy of 26 endings of 5 low-index faces that aren't polar, each in its smallest cell, at chemical potentials midway between those of the film's equilibria with its two neighbouring solids. In rev-vdW-DF2's tests of this slab with Cl, CO and an adatom, a finer k-mesh than the energies' moved an energy of adsorption by up to 0.03 eV (1.9%), a wider cell (where the site was the same) by 0.01 eV (0.7%), and more held layers by 0.05 eV (3.6%), where the percentages are of those energies' mean size. The film is taken to be this form of the crystal, though it may grow in another, or be amorphous.", "method": "Plane-wave PAW DFT in our DFT code. rev-vdW-DF2 made the structures and vibrations, from starts that learned potentials proposed, and r²SCAN+rVV10, optB88-vdW and RPBE are single points on those structures. optB88-vdW is close kin to rev-vdW-DF2, so their agreement shows little, and RPBE has no dispersion, so it binds large fragments too weakly. A star marks what is adsorbed. Each fragment is alone in its cell on a clean face, where a film that grows is crowded and rough. Energies are electronic, with no zero-point energy unless they say so. The slab is Al66Zr18, with its lowest 48 atoms held, in a cell of 1.47 nm² by 25 Å, with a dipole correction. Its k-mesh is 2×2 shifted for structures and 3×3 shifted for energies, which are extrapolated from a Gaussian smearing of 0.2 eV. Each energy had a search for lower electronic states. rev-vdW-DF2's also tested for a magnet, and the other methods have spin only where it found one. Wavenumbers are with the slab held still, so by the reduced mass the stretch of a bond to one of its atoms is too low, by up to about half where that atom is much the lighter. Reactants and products are each at their lowest found, and apart, from runs that aren't among those timed here. Atoms count as bonded within 1.22 times the sum of their covalent radii plus 0.1 Å, and hollows of different stacking aren't told apart.", "search": "The learned potential PET-MAD began 18 scans and 40 guesses with the bonds half made, and refined the lowest, which it also tried at 24 other places. Another learned potential climbed from 32 copies of the lowest tops. DFT tried 3 of the lowest paths, and a lower one may exist. Moves between sites and conformers are taken to be faster than the step. One calculator jumped between all these structures, which is the likely cause of any warning on its trajectory's energy.", "known_errors": ["Against 15 barriers of small molecules on Ru, Rh, Ir and NiAl, derived from measurements (three are those of functionals that match molecular beams, one of them RPBE), the mean absolute error was 0.41 eV (46% of the mean size) in rev-vdW-DF2, 0.50 (55%) in r²SCAN+rVV10, 0.35 (39%) in optB88-vdW and 0.16 (18%) in RPBE. On average rev-vdW-DF2 put the 7 from the gas 0.56 eV (77%) too low, the 5 splittings on the surface 0.29 eV (31%) too low and the 3 recombinations 0.28 eV (22%) too high. In rev-vdW-DF2, 29 differences between them of over 0.2 eV (0.87 on average) were 58% off, and 86% had the right sign. So rev-vdW-DF2 missed our pass mark (0.2 eV and 25%, with differences under 50% off and 85% right in sign). RPBE met it. Trends between faces are barely tested. No measured case had a halogen, a precursor or a large ligand, or was on Mo or a silicide.", "In all 26 whole reactions that were checked against tabulated enthalpies (of metal halides, carbonyls and RuO₄), all four methods put the way from the gaseous precursor to the film too far uphill, by a mean 1.6 to 1.9 eV a molecule (47% to 57% of the mean size). Their spread doesn't show this error, and how it's shared among the steps is unknown.", "A random 162 steps were searched again on PET-MAD alone, about three times as hard and from another seed. In rev-vdW-DF2 its top was over 0.1 eV lower (about 14% of a typical barrier) in 24, and that much higher in 11. Only 10 of the lower ones were converged saddles that lead to the products, and those were at most 0.5 eV lower.", "As a test of the program alone, VASP made r²SCAN+rVV10 single points on the same structures for 1099 steps of smaller fragments without spin. Its barriers differed from our DFT code's by a mean 0.004 eV (0.6% of their mean size), and by at most 0.03."], "outcome": "The top is a saddle that was converged on DFT's forces, with a negative curvature along its mode. DFT relaxations from its two sides gave the structures before and after it. Those could stop at 0.05 eV/Å, so either may be a shelf and no true minimum.", "top_above_the_reactants_eV": {"rev-vdW-DF2": 0.06, "r²SCAN+rVV10": 0.08, "optB88-vdW": 0.07, "RPBE": 0.06, "range": "0.02 eV, of values near zero (0.02 eV without RPBE)"}, "reaction_energy_eV": {"rev-vdW-DF2": -0.09, "r²SCAN+rVV10": -0.16, "optB88-vdW": -0.06, "RPBE": -0.15, "range": "0.10 eV, 87% of their mean size (0.10 eV without RPBE)", "signs": "agree"}, "rates": {"about": "By transition-state theory, at kT/h over the highest in free energy of the top and the two sides, with no tunnelling, diffusion or count of equivalent paths. Where two fragments meet, a constant is per site, and is to be multiplied by both coverages. The adsorbate's atoms vibrate harmonically on a rigid slab, with imaginary modes and those under 50 cm⁻¹ raised to that, which understates the entropy of what is loosely bound.", "°C": [200, 300, 400], "forward": {"rev-vdW-DF2_zero_point_change_to_the_top_eV": -0.01, "rev-vdW-DF2_prefactor_over_the_top_at_300_°C_per_s": "2.6e+12", "log10_rate_constant_per_s": {"rev-vdW-DF2": [11.8, 11.9, 12.0], "r²SCAN+rVV10": [11.6, 11.7, 11.8], "optB88-vdW": [11.7, 11.8, 11.9], "RPBE": [11.8, 11.9, 12.0], "range": [0.2, 0.2, 0.2], "range_without_RPBE": [0.2, 0.2, 0.2]}}, "backward": {"rev-vdW-DF2_zero_point_change_to_the_top_eV": 0.0, "rev-vdW-DF2_prefactor_over_the_top_at_300_°C_per_s": "1.5e+12", "log10_rate_constant_per_s": {"rev-vdW-DF2": [10.6, 10.9, 11.1], "r²SCAN+rVV10": [9.7, 10.1, 10.4], "optB88-vdW": [10.8, 11.1, 11.2], "RPBE": [10.0, 10.4, 10.7], "range": [1.1, 1.0, 0.8], "range_without_RPBE": [1.1, 1.0, 0.8]}}}, "in_rev-vdW-DF2": {"apart": {"Al(CH3)Br*": "Al to 4 Al and 1 Zr; Br to 1 Al", "Al(CH3)*": "Al to 5 Al", "Br*": "Br to 2 Al"}, "along_the_path": {"before": {"eV_against_the_top_on_the_structures_mesh": -0.05, "parting_Al1–Br2_Å": 2.59, "bonded": "Al to 4 Al and 1 Zr; Br to 1 Al"}, "top": {"eV_against_the_top_on_the_structures_mesh": 0.0, "parting_Al1–Br2_Å": 3.05, "bonded": "Al to 4 Al and 1 Zr; Br to 1 Al"}, "after": {"eV_against_the_top_on_the_structures_mesh": -0.12, "parting_Al1–Br2_Å": 3.82, "bonded": "Al to 4 Al and 1 Zr; Br to 2 Al"}}, "at_the_top": {"bonds_to_the_slab_Å": {"Al1–Zr(s)": [2.73], "Al1–Al(s)": [2.91, 2.96, 3.0, 3.03], "Br2–Al(s)": [2.46]}, "own_bonds_Å": {"Al1–C3": 1.96, "C3–H4": 1.1, "C3–H5": 1.1, "C3–H6": 1.1}, "bader_charge_e": -0.71, "bader_charges_e": {"Al1": 0.77, "Br2": -0.78, "C3": -0.73, "H4": 0.0, "H5": 0.01, "H6": 0.01}, "work_function_eV": {"clean": 4.21, "with_it": 4.33}, "d_band_centre_of_the_bonded_atoms_when_clean_eV": 1.24, "largest_move_of_a_slab_atom_Å": 0.11, "wavenumbers_cm-1": "45i 39 52 91 97 120 144 160 207 622 625 647 1168 1389 1392 2934 3008 3021", "structure_Å": "Al1 0.00 0.00 1.24; Br2 2.84 0.23 2.34; C3 -0.67 -0.03 3.09; H4 -1.76 -0.24 3.10; H5 -0.50 0.93 3.59; H6 -0.17 -0.81 3.68; Zr(s) 0.11 -0.09 -1.48; Al(s) 2.58 -0.63 0.05; Al(s) 0.62 -2.63 0.03; Al(s) -2.54 0.46 -0.33; Al(s) -0.48 2.53 -0.29"}}, "run_times": ["a search for a fragment's poses with the learned potential PET-MAD (90 atoms): 566 s on 16 vCPUs (Intel Xeon).", "a search for a step's saddles with the learned potential PET-MAD (90 atoms): 616 s on 16 vCPUs (AMD EPYC).", "rev-vdW-DF2 search for a saddle and its ends in our DFT code, with the learned potential PET-MAD choosing the steps, 2 runs (90 atoms): 229 to 480 s each on 16 vCPUs (AMD EPYC, Intel Xeon).", "rev-vdW-DF2 relaxation of a slab in our DFT code (84 atoms): 34 s on 16 vCPUs (Intel Xeon).", "rev-vdW-DF2 single point on a slab in our DFT code, with a search for lower electronic states, 3 runs (84 to 90 atoms): 63 to 303 s each on 16 vCPUs (AMD EPYC, Intel Xeon).", "r²SCAN+rVV10 single point on a slab in our DFT code, with a search for lower electronic states, 2 runs (84 to 90 atoms): 99 to 306 s each on 16 vCPUs (AMD EPYC, Intel Xeon).", "optB88-vdW single point on a slab in our DFT code, with a search for lower electronic states, 2 runs (84 to 90 atoms): 32 to 56 s each on 16 vCPUs (AMD EPYC).", "RPBE single point on a slab in our DFT code, with a search for lower electronic states, 2 runs (84 to 90 atoms): 29 to 31 s each on 16 vCPUs (AMD EPYC).", "searches for saddles and their ends with a learned potential, and not DFT (90 atoms): 18 s on one shared H100.", "rev-vdW-DF2 force constants of an adsorbate by finite differences in our DFT code (90 atoms): 1,024 s on 16 vCPUs (Intel Xeon)."]}